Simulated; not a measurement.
{"formula": "Cs2YbCl4", "space_group": "I4/mmm", "property": "surface energy and band edges", "of": {"face": "(1 1 2)", "termination": "half a plane of Cl, with Cl at 0.63 Å beneath it as cut"}, "method": {"name": "r²SCAN+rVV10 on a slab", "program": "dft"}, "notes": ["The cut leaves half of one plane on each side, and a face that ends in a whole plane can have very different values.", "The cut breaks 14.2 Cs–Cl (3.40 to 3.77 Å) and 2.8 Yb–Cl (2.66 Å) bonds per nm², for the two new faces together.", "The slab is bare and stoichiometric. A learned potential (PET-OMat) chose its cut and starting positions, from which r²SCAN+rVV10 relaxed it, with its middle held.", "The values leave out spin–orbit coupling.", "The remaining notes are on the crystal's structure and ground state.", "r²SCAN binds trivalent Yb too weakly, by about 0.6 eV for each Yb atom beyond its usual error, and divalent YbCl₂ by 0.4, in our tests against measurement.", "r²SCAN puts ytterbium's filled 4f states too high, so the real gap may be much wider than r²SCAN's.", "The ground state's two gaps alone don't show whether spin–orbit coupling has inverted the bands.", "With spin–orbit coupling a gap in r²SCAN+rVV10 is usually too narrow, unless the bands are inverted, so it needn't be nearer the real one than the gap without."], "caution": "Some of these results are doubtful; see the notes after them.", "values": {"surface_energy_J_per_m2": null, "ionisation_energy_eV": null, "electron_affinity_eV": null}, "structure": {"cell": {"a": 5.325, "c": 17.134}, "sites": [["Cs", "4e", 0, 0, 0.3571], ["Yb", "2a", 0, 0, 0], ["Cl", "4c", 0, 0.5, 0], ["Cl", "4e", 0, 0, 0.1585]], "relaxed_in": "r²SCAN+rVV10", "starting_structure": "a calculated one from the Materials Project", "slab": {"atoms": 56, "thickness_A": 13.8, "surface_cell": {"a": 7.53, "b": 18.72, "gamma": 90.0}}}, "ground_state": {"method": "r²SCAN+rVV10", "program": "dft", "energy_above_hull_meV_per_atom": 6, "magnetic_order": "none"}, "notes_on_the_results": {"notes": ["More than 3.5 Å below the face, neighbouring atoms move 0.5 Å against each other as the slab relaxes, so it may no longer be a piece of this crystal. So its figures are unreliable, and none is given as a value."], "on_the_method": {"known_error": "None applies, since it gives no value."}}, "run_times": {"this_property": ["The learned potential PET-OMat, first guess at the structure, which DFT may not use (7 atoms): 8 s on 4 vCPUs (AMD EPYC).", "The learned potential PET-OMat, screening and relaxations of candidate slabs, 3 runs (at most 128 atoms): from 20 s (1 face) to 7.3 min (14 faces) on 16 vCPUs (AMD EPYC), summing to 8.8 min.", "r²SCAN+rVV10 single point, 13 runs: from 13 s (21 atoms, 36 k-points, cell with vacuum) to 3.2 min (84 atoms, 32 k-points, cell with vacuum) on 16 vCPUs (AMD EPYC), summing to 16 min.", "r²SCAN+rVV10 single point, 5 runs: from 14 s (7 atoms, 144 k-points) to 37 s (14 atoms, 36 k-points, cell with vacuum) on 4 vCPUs (AMD EPYC), summing to 1.9 min.", "r²SCAN+rVV10 relaxation in a fixed cell, 7 runs (cell with vacuum): from 12 s (14 atoms, 25 k-points, 6 steps) to 6.0 min (84 atoms, 15 k-points, 5 steps) on 16 vCPUs (AMD EPYC), summing to 14 min.", "r²SCAN+rVV10 single point with band energies, 2 runs (cell with vacuum): 27 s (21 atoms, 36 k-points, bands at 17 k-points) and 5.1 min (84 atoms, 32 k-points, bands at 14 k-points) on 16 vCPUs (AMD EPYC).", "r²SCAN+rVV10 single point with band energies, 2 runs (7 atoms, bands at 1 k-point): 7 s (72 k-points) and 9 s (75 k-points) on 4 vCPUs (AMD EPYC).", "HSE06 single point, 2 runs: 34 s (7 atoms, 75 k-points) and 3.3 min (14 atoms, 16 k-points, cell with vacuum) on 16 vCPUs (AMD EPYC).", "HSE06 single point (56 atoms, 6 k-points, cell with vacuum): 2.4 h on 32 vCPUs (AMD EPYC).", "Together these used 90 vCPU-hours.", "These runs were for 5 cuts of its faces together."]}}